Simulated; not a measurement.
{"formula": "LaAuZn", "space_group": "P-6m2", "property": "orbital make-up of the electronic states", "method": {"name": "r²SCAN, with Löwdin's projections of the states", "program": "our DFT code", "known_error": "In our tests on 61 crystals, our DFT code and VASP agreed within 0.05 eV on a centre and 1 point on a share nine times in ten, but another choice of orbitals often changes a share by 10 to 60% of itself, and typically moves a centre by 0.1 eV, or by 0.3 for an early metal's d and 0.7 for a metal's p."}, "notes": ["Our DFT code projects the states on free atoms' orbitals, made orthogonal by Löwdin's method, and our own script averages over energy, so counts and shares are approximate.", "A shell's centre is the mean energy of the middle 80% of its filled states, over all its element's atoms, and its marks are the means around their 10% and 90% points. Its count includes its share of the bonds, so a formally empty shell has one too.", "In our tests against measurement (in arXiv:1505.05245 and arXiv:2007.11150), r²SCAN put the d states of Zn and Cd 1.6 to 3.2 eV too high.", "Energies are from the Fermi level, and states are counted down to −12 eV, or −17 for La 5d and Zn 3d. A shell may have gaps between its marks, so its centre is a mean and needn't be a level. Weight in a distant band can pull a mark far out, and the centre too.", "Densities of states are of both spins, and are converged to about 5%, except beside narrow peaks and in dips. Those at the Fermi level are averaged over about 0.1 eV, so beside a steep edge they take in its tail.", "The rest of the states lies in shells that aren't named, such as most elements' outer s, or in no orbital, as between the atoms. Most metals' empty p shells aren't projected on, so their neighbours' counts and shares take in part of that weight.", "The d shell of La is wide enough to take in part of the neighbours' states, so its weight in the filled states and at the Fermi level can be too high.", "The f shell of La is empty in the free atom, so its count is mixed in from other states, and its weight in the filled states and at the Fermi level depends much on the projection.", "These states are calculated without spin–orbit coupling, which would split Au 5d."], "caution": "The crystal's structure or ground state is in some doubt; see the notes after the results.", "structure": {"cell": {"a": 4.613, "c": 3.803}, "sites": [["La", "1a", 0, 0, 0], ["Au", "1d", "1/3", "2/3", 0.5], ["Zn", "1f", "2/3", "1/3", 0.5]], "relaxed_in": "r²SCAN", "starting_structure": "a calculated one from the Alexandria database"}, "values": {"filled_shells": {"La 5d": {"electrons_per_atom": 2.5, "centre_eV": -2.33, "lower_mark_eV": -5.9, "upper_mark_eV": -0.2}, "La 4f": {"electrons_per_atom": 0.2, "centre_eV": -1.73, "lower_mark_eV": -5.3, "upper_mark_eV": -0.1}, "Au 5d": {"electrons_per_atom": 9.6, "centre_eV": -4.93, "lower_mark_eV": -5.9, "upper_mark_eV": -4.2}, "Zn 3d": {"electrons_per_atom": 9.9, "centre_eV": -7.46, "lower_mark_eV": -7.6, "upper_mark_eV": -7.0}}, "states_at_the_fermi_level_per_eV_per_atom": 0.8, "mean_states_per_eV_per_atom_in_ranges_from_the_fermi_level": {"−1.5 to 0 eV": 0.5, "−0.3 to 0 eV": 0.65, "0 to 0.3 eV": 0.73, "0 to 1.5 eV": 0.74}, "shares_at_the_fermi_level_percent": {"La 5d": 56, "La 4f": 7, "Au 5d": 2, "the rest": 34}, "states_at_the_fermi_level_per_eV_per_atom_of_its_element": {"La 5d": 1.33, "La 4f": 0.18, "Au 5d": 0.058, "Zn 3d": 0.007}}, "ground_state": {"method": "r²SCAN", "program": "our DFT code", "energy_above_hull_meV_per_atom": 9, "magnetic_order": "none"}, "notes_on_the_results": {"notes": ["Within 1.5 eV of the Fermi level the density of states, per eV and atom and averaged over about 0.1 eV, is highest (1.11) at +0.60 eV. It stays above half of that from −0.88 to +0.93 eV. Within 1.5 eV of the Fermi level it is lowest (0.17) at −1.35 eV.", "The remaining notes are on the crystal's structure and ground state.", "The crystal lies 9 meV per atom above another structure of this formula, one built by analogy with a form of CeAuZn, in space group Pnma."]}, "run_times": {"this_property": ["Our DFT code, r²SCAN single point with density of states (3 atoms, 9×9×9 k-mesh, 17×17×17 k-mesh for the density of states): 23 s on 4 vCPUs (AMD EPYC)."]}}